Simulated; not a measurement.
{"step": "CH2CHCC* → CHCHCC* + H*", "face": "Mo(111)", "about": "Part of a network of reactions for the thermal atomic layer deposition of Mo on itself. The slab was cut from the crystal at rev-vdW-DF2's lattice (a = 3.149 Å), and is 9.7 Å thick, with its lowest 50% of atoms held. In rev-vdW-DF2 its surface energy is 8% above that of the lowest face that was tried, (110). In rev-vdW-DF2's tests of this slab with Cl, CO and an adatom, a finer k-mesh than the energies' moved an energy of adsorption by up to 0.03 eV (1.5%), a wider cell (where the site was the same) by 0.010 eV (0.6%), and more held layers by 0.06 eV (3.7%), where the percentages are of those energies' mean size.", "method": "Plane-wave PAW DFT in our DFT code. rev-vdW-DF2 made the structures and vibrations, from starts that learned potentials proposed, and r²SCAN+rVV10, optB88-vdW and RPBE are single points on those structures. optB88-vdW is close kin to rev-vdW-DF2, so their agreement shows little, and RPBE has no dispersion, so it binds large fragments too weakly. A star marks what is adsorbed. Each fragment is alone in its cell on a clean face, where a film that grows is crowded and rough. Energies are electronic, with no zero-point energy unless they say so. The slab is Mo84, with its lowest 42 atoms held, in a cell of 1.20 nm² by 25 Å, with a dipole correction. Its k-mesh is 2×2 shifted for structures and 3×3 shifted for energies, which are extrapolated from a Gaussian smearing of 0.2 eV. Each energy had a search for lower electronic states. rev-vdW-DF2's also tested for a magnet, and the other methods have spin only where it found one. Wavenumbers are with the slab held still, so by the reduced mass the stretch of a bond to one of its atoms is too low, by up to about half where that atom is much the lighter. Reactants and products are each at their lowest found, and apart, from runs that aren't among those timed here. Atoms count as bonded within 1.22 times the sum of their covalent radii plus 0.1 Å, and hollows of different stacking aren't told apart.", "search": "The learned potential PET-MAD began 18 scans and 40 guesses with the bonds half made, and refined the lowest, which it also tried at 24 other places. Another learned potential climbed from 32 copies of the lowest tops. DFT tried 2 of the lowest paths, and a lower one may exist. Moves between sites and conformers are taken to be faster than the step. One calculator jumped between all these structures, which is the likely cause of any warning on its trajectory's energy.", "known_errors": ["Against 15 barriers of small molecules on Ru, Rh, Ir and NiAl, derived from measurements (three are those of functionals that match molecular beams, one of them RPBE), the mean absolute error was 0.41 eV (46% of the mean size) in rev-vdW-DF2, 0.50 (55%) in r²SCAN+rVV10, 0.35 (39%) in optB88-vdW and 0.16 (18%) in RPBE. On average rev-vdW-DF2 put the 7 from the gas 0.56 eV (77%) too low, the 5 splittings on the surface 0.29 eV (31%) too low and the 3 recombinations 0.28 eV (22%) too high. In rev-vdW-DF2, 29 differences between them of over 0.2 eV (0.87 on average) were 58% off, and 86% had the right sign. So rev-vdW-DF2 missed our pass mark (0.2 eV and 25%, with differences under 50% off and 85% right in sign). RPBE met it. Trends between faces are barely tested. No measured case had a halogen, a precursor or a large ligand, or was on Mo or a silicide.", "A random 162 steps were searched again on PET-MAD alone, about three times as hard and from another seed. In rev-vdW-DF2 its top was over 0.1 eV lower (about 14% of a typical barrier) in 24, and that much higher in 11. Only 10 of the lower ones were converged saddles that lead to the products, and those were at most 0.5 eV lower.", "As a test of the program alone, VASP made r²SCAN+rVV10 single points on the same structures for 1099 steps of smaller fragments without spin. Its barriers differed from our DFT code's by a mean 0.004 eV (0.6% of their mean size), and by at most 0.03."], "outcome": "The top is a saddle that was converged on DFT's forces, with a negative curvature along its mode. DFT relaxations from its two sides gave the structures before and after it. Those could stop at 0.05 eV/Å, so either may be a shelf and no true minimum.", "top_above_the_reactants_eV": {"rev-vdW-DF2": 0.62, "r²SCAN+rVV10": 0.7, "optB88-vdW": 0.66, "RPBE": 0.7, "range": "0.08 eV, 12% of their mean size (0.08 eV without RPBE)"}, "reaction_energy_eV": {"rev-vdW-DF2": -0.28, "r²SCAN+rVV10": -0.33, "optB88-vdW": -0.25, "RPBE": -0.24, "range": "0.09 eV, 33% of their mean size (0.08 eV without RPBE)", "signs": "agree"}, "rates": {"about": "By transition-state theory, at kT/h over the highest in free energy of the top and the two sides, with no tunnelling, diffusion or count of equivalent paths. Where two fragments meet, a constant is per site, and is to be multiplied by both coverages. The adsorbate's atoms vibrate harmonically on a rigid slab, with imaginary modes and those under 50 cm⁻¹ raised to that, which understates the entropy of what is loosely bound.", "°C": [200, 300, 400], "forward": {"rev-vdW-DF2_zero_point_change_to_the_top_eV": -0.13, "rev-vdW-DF2_prefactor_over_the_top_at_300_°C_per_s": "4.8e+12", "log10_rate_constant_per_s": {"rev-vdW-DF2": [7.4, 8.3, 9.0], "r²SCAN+rVV10": [6.5, 7.6, 8.4], "optB88-vdW": [7.0, 8.0, 8.7], "RPBE": [6.6, 7.7, 8.4], "range": [0.9, 0.7, 0.6], "range_without_RPBE": [0.9, 0.7, 0.6]}}, "backward": {"rev-vdW-DF2_zero_point_change_to_the_top_eV": -0.02, "rev-vdW-DF2_prefactor_over_the_top_at_300_°C_per_s": "6.1e+12", "log10_rate_constant_per_s": {"rev-vdW-DF2": [3.4, 5.0, 6.2], "r²SCAN+rVV10": [1.9, 3.9, 5.2], "optB88-vdW": [3.3, 5.0, 6.2], "RPBE": [3.0, 4.7, 5.9], "range": [1.5, 1.1, 1.0], "range_without_RPBE": [1.5, 1.1, 1.0]}}}, "in_rev-vdW-DF2": {"apart": {"CH2CHCC*": "C to 4 Mo (×2); C to 1 Mo; C to 2 Mo", "CHCHCC*": "C to 4 Mo (×2); C to 1 Mo; C to 3 Mo", "H*": "H to 2 Mo"}, "along_the_path": {"before": {"eV_against_the_top_on_the_structures_mesh": -0.58, "parting_C5–H6_Å": 1.12, "bonded": "C to 4 Mo (×2); C to 1 Mo; C to 2 Mo"}, "top": {"eV_against_the_top_on_the_structures_mesh": 0.0, "parting_C5–H6_Å": 1.72, "bonded": "C to 4 Mo (×2); C to 1 Mo; C to 2 Mo; H to 2 Mo"}, "after": {"eV_against_the_top_on_the_structures_mesh": -1.02, "parting_C5–H6_Å": 3.35, "bonded": "C to 4 Mo (×2); C to 1 Mo; C to 3 Mo; H to 3 Mo"}}, "at_the_top": {"bonds_to_the_slab_Å": {"C1–Mo(s)": [2.11, 2.18, 2.2, 2.21], "C2–Mo(s)": [2.23, 2.4, 2.45, 2.53], "C3–Mo(s)": [2.26], "C5–Mo(s)": [2.25, 2.26], "H6–Mo(s)": [1.86, 1.97]}, "own_bonds_Å": {"C1–C2": 1.45, "C2–C3": 1.48, "C3–H4": 1.1, "C3–C5": 1.41, "C5–H7": 1.1}, "bader_charge_e": -2.17, "bader_charges_e": {"C1": -0.91, "C2": -0.52, "C3": -0.15, "H4": 0.05, "C5": -0.41, "H6": -0.26, "H7": 0.03}, "work_function_eV": {"clean": 4.27, "with_it": 4.14}, "d_band_centre_of_the_bonded_atoms_when_clean_eV": -0.17, "largest_move_of_a_slab_atom_Å": 0.18, "wavenumbers_cm-1": "675i 213 257 268 360 371 431 456 533 656 697 789 869 887 1022 1141 1182 1284 1301 3002 3027", "structure_Å": "C1 0.00 0.00 0.44; C2 1.34 0.42 0.81; C3 2.08 -0.40 1.79; H4 2.38 0.04 2.75; C5 2.29 -1.76 1.48; H6 0.86 -2.61 1.03; H7 2.70 -2.41 2.27; Mo(s) 1.00 -0.21 -1.48; Mo(s) -1.73 0.37 -0.70; Mo(s) 0.17 2.18 0.07; Mo(s) -0.74 -2.03 0.05; Mo(s) 2.70 1.83 -0.66; Mo(s) 3.55 -0.55 0.07; Mo(s) 1.84 -2.64 -0.55"}}, "run_times": ["a search for a fragment's poses with the learned potential PET-MAD (91 atoms): 378 s on 16 vCPUs (AMD EPYC).", "a search for a step's saddles with the learned potential PET-MAD (91 atoms): 390 s on 16 vCPUs (Intel Xeon).", "rev-vdW-DF2 search for a saddle and its ends in our DFT code, with the learned potential PET-MAD choosing the steps (91 atoms): 1,275 s on 16 vCPUs (AMD EPYC).", "rev-vdW-DF2 relaxation of a slab in our DFT code (84 atoms): 71 s on 16 vCPUs (Intel Xeon).", "rev-vdW-DF2 single point on a slab in our DFT code, with a search for lower electronic states, 3 runs (84 to 91 atoms): 55 to 929 s each on 16 vCPUs (AMD EPYC, Intel Xeon).", "r²SCAN+rVV10 single point on a slab in our DFT code, with a search for lower electronic states, 2 runs (84 to 91 atoms): 183 to 243 s each on 16 vCPUs (AMD EPYC, Intel Xeon).", "optB88-vdW single point on a slab in our DFT code, with a search for lower electronic states, 2 runs (84 to 91 atoms): 72 to 81 s each on 16 vCPUs (AMD EPYC, Intel Xeon).", "RPBE single point on a slab in our DFT code, with a search for lower electronic states, 2 runs (84 to 91 atoms): 73 to 168 s each on 16 vCPUs (AMD EPYC, Intel Xeon).", "searches for saddles and their ends with a learned potential, and not DFT (91 atoms): 24 s on one shared H100.", "rev-vdW-DF2 force constants of an adsorbate by finite differences in our DFT code, 2 runs (91 atoms): 320 to 756 s each on 16 vCPUs (AMD EPYC, Intel Xeon)."]}